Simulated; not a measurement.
{"formula": "K2Sn2S5", "space_group": "C2/c", "property": "an insulator's band gap by Slater's half-occupation idea, a semilocal stand-in for GW", "method": {"name": "the DFT-1/2 method, starting from the crystal as relaxed in r²SCAN+rVV10", "program": "VASP 6.6.1; Quantum ESPRESSO 7.5 for the free atoms' tabulated potentials", "run_in": "PBEsol-1/2", "in_general": "Ferreira, Marques and Teles's method (2008) adds to PBEsol the change in an atom's potential on losing half an electron, cut off to give the widest gap. It is self-consistent, without spin–orbit coupling. Against Tran and Blaha's measured gaps (2017), ours average 0.3 eV too wide for 32 semiconductors (at worst 1.0), and too narrow for five wide-gap oxides (0.5), seven wide-gap halides (1.0), and copper(I) oxide and halides (0.9). Quantum ESPRESSO's atomic code gives that change in the potential, and VASP the levels. Our own scripts trim the change, add it to the PAW data, choose the shells and radii, and find the band edges.", "caveats": ["Its base functional and its rule for d shells were kept here partly because the alternatives overshot measured gaps further, and this crystal may have been among those compared."]}, "structure": {"cell": {"a": 11.04, "b": 7.705, "c": 11.628, "beta": 108.19}, "sites": [["K", "8f", 0.2219, 0.1653, 0.3177], ["Sn", "8f", 0.0934, 0.3419, 0.9416], ["S", "4e", 0, 0.8236, 0.25], ["S", "8f", 0.02, 0.3677, 0.1191], ["S", "8f", 0.1965, 0.0476, 0.0396]], "relaxed_in": "r²SCAN+rVV10", "starting_structure": "a calculated one from the Materials Project"}, "values": {"band_gap_in_PBEsol-1/2_in_eV": 2.37, "excess_of_the_least_direct_gap_over_the_band_gap_in_PBEsol-1/2_in_eV": 0.19}, "notes_on_the_results": {"notes": ["Band gap in PBEsol-1/2, by VASP, on the structure that r²SCAN+rVV10 gave: 2.37 eV, indirect, from the zone-boundary point k = (1, 0, 0) to Γ. The least direct gap is 2.56 eV, at Γ. Here k is in the reciprocal axes of the conventional cell.", "In plain PBEsol, the valence top's projection on the atoms' orbitals is 88% S p. Half an electron was taken from S 3p.", "The radius was scanned on a coarser k-mesh, where plain PBEsol gives a gap of 1.46 eV. With S 3p's potential cut off at 1.57, 1.83 and 2.14 Å, the gap is 2.18, 2.37 and 2.24 eV, so 1.86 Å was taken, at the peak of a curve through those.", "With the correction, the projection is 90% S p at the valence top, and 44% Sn s and 37% S p at the conduction bottom.", "Band gap in r²SCAN+rVV10 itself, by our DFT code in the ground state: 1.88 eV, indirect, from the zone-boundary point k = (1, 0, 0) to Γ."]}, "run_times": {"this_calculation": ["VASP, PBEsol-1/2 ground state and band-edge search, with the coarser runs that choose the correction (18 atoms, 24 k-points): 22 min on 16 vCPUs (AMD EPYC)."]}}